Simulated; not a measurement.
{"formula": "LaPt3AuB", "space_group": "P6/mmm", "property": "Mössbauer parameters", "of": {"nucleus": "197Au"}, "method": {"name": "r²SCAN", "program": "dft", "known_error": "Those of linear gold(I) were 11 to 38% too small, and those of square-planar gold(III) up to 1.9 mm/s off, most of all where the measured one is near zero."}, "notes": ["Spin–orbit coupling is left out, which can move the gradients at and beside Pt and Au. In our tests it moved some heavy elements' by next to nothing, and Bi's in Bi₂Se₃ by over half."], "values": {"sites": {"Au": {"isomer_shift_mm_per_s": null, "quadrupole_splitting_mm_per_s": -2.71, "Vzz_1e21_V_per_m2": -25.5, "asymmetry": 0, "Vzz_axis": "along c"}}}, "structure": {"cell": {"a": 5.567, "c": 7.672}, "sites": [["La", "1a", 0, 0, 0], ["La", "1b", 0, 0, 0.5], ["Pt", "6i", 0.5, 0, 0.3049], ["Au", "2c", "1/3", "2/3", 0], ["B", "2d", "1/3", "2/3", 0.5]], "relaxed_in": "r²SCAN", "starting_structure": "a calculated one, made by putting other elements into a structure from the Materials Project or the Crystallography Open Database and relaxing it with the learned potential PET-OMat"}, "ground_state": {"method": "r²SCAN", "program": "dft", "energy_above_hull_meV_per_atom": 0, "magnetic_order": "none"}, "notes_on_the_results": {"notes": ["The parameters are for atoms at rest. Velocities are for the γ ray of 77.3 keV. The splitting has the sign of eQVzz, for the ground level's tabulated quadrupole moment Q of +547 mb (Stone, IAEA, INDC(NDS)-0833, 2021).", "At Au the isomer shift comes out as +2.43 mm/s.", "By Löwdin's projections in the DFT code, Au's d orbitals hold 9.63 electrons, and dxy + dx²−y² − (dxz + dyz)/2 − dz² is +0.03, with z along the axis of Vzz. These counts move charge from anions to cations, so they compare only between sites with like neighbours, and to about 0.03 electron. A positive imbalance makes Vzz more positive, but uneven p orbitals, which aren't counted, often outweigh it.", "The isomer shift is against a source in Pt, from the density at the nucleus by a straight line that is fitted to the measured shifts of 12 sites. It misses those by nearly a fifth of their range, so the shift isn't given as a value."]}, "run_times": {"this_property": ["r²SCAN single point with electric field gradients (12 atoms, 1,296 k-points): 24 s on 4 vCPUs (AMD EPYC).", "r²SCAN single point with electric field gradients on a coarser k-mesh as a check (12 atoms, 567 k-points): 39 s on 4 vCPUs (Intel Xeon).", "r²SCAN single point (12 atoms, 567 k-points): 28 s on 4 vCPUs (AMD EPYC).", "Together these used 6.1 vCPU-minutes."]}}